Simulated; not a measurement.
{"formula": "CsLiZrBr6", "space_group": "P-31c", "property": "spin–orbit splittings at the band edges", "method": {"name": "r²SCAN with spin–orbit coupling", "program": "dft", "known_error": "In our tests on 11 semiconductors with no atom heavier than tellurium, r²SCAN's split-off energies were typically 5% under the measured ones (in Carrier and Wei, arXiv:cond-mat/0403409), while its gaps are usually too narrow, and its spin splittings have had only one test against measurement (Sakano et al., arXiv:1205.3005)."}, "notes": ["The bands, and so the gap, were made self-consistent with spin–orbit coupling, with no atom moved.", "The crystal has an inversion, which with time reversal keeps every level twofold, so no band's spins are split.", "The remaining notes are on the crystal's structure and ground state.", "The gap of a halide in r²SCAN+rVV10 is typically 25 to 35% too narrow, by our tests."], "structure": {"cell": {"a": 6.876, "c": 16.222}, "sites": [["Cs", "2b", 0, 0, 0], ["Li", "2c", "1/3", "2/3", 0.25], ["Zr", "2d", "2/3", "1/3", 0.25], ["Br", "12i", 0.0084, 0.3687, 0.656]], "relaxed_in": "r²SCAN+rVV10", "starting_structure": "a calculated one from the Alexandria database"}, "values": {"r²SCAN_gap_without_the_coupling_eV": 3.34, "r²SCAN_gap_with_the_coupling_eV": 3.18, "valence_top_at": "Γ", "conduction_bottom_at": "M", "valence_spin_splitting_meV": 0, "valence_spin_splitting_coefficient_α_eV_Å": 0, "conduction_spin_splitting_meV": 0, "conduction_spin_splitting_coefficient_α_eV_Å": 0}, "ground_state": {"method": "r²SCAN+rVV10", "program": "dft", "energy_above_hull_meV_per_atom": 65, "magnetic_order": "none"}, "notes_on_the_results": {"notes": ["Without the coupling, neither edge is a threefold level that lies clear of the other bands, so no split-off energy is given."]}, "run_times": {"this_property": ["r²SCAN single point, 2 runs (18 atoms): 17 s (32 k-points) and 28 s (75 k-points) on 4 vCPUs (Intel Xeon).", "r²SCAN single point with band energies (18 atoms, 32 k-points, bands at 28 k-points): 18 s on 16 vCPUs (Intel Xeon).", "r²SCAN single point with band energies (18 atoms, 32 k-points, bands at 9 k-points): 28 s on 4 vCPUs (Intel Xeon).", "r²SCAN+SOC single point with band energies (18 atoms, 32 k-points, with a search for the band edges over many further k-points): 20 s on 16 vCPUs (Intel Xeon).", "Together these used 15 vCPU-minutes."]}}